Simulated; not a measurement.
{"formula": "Ca2Zn3Ga4Ge", "space_group": "P-4m2", "property": "relaxed structure and formation energy", "method": {"name": "r²SCAN", "program": "dft", "known_error": "On alloys and other crystals with few anions or none in our tests, it missed measured formation enthalpies by 0.05 eV per atom and volumes by 1.5% on average. Its competing phases and elements may have used any of our builds. Put on one zero, their energies agreed within 0.13 meV per atom in nine of ten, but about one magnetic run in fifty ended in another state."}, "notes": ["A learned potential took the relaxation's first steps, and DFT finished it. No distortion of lower symmetry was looked for, except any that an order of spins or orbitals brings, so the crystal may be unstable against one.", "The hull is built from a list of measured and predicted phases of these elements, in the same method. Most of those were relaxed by a learned potential and then loosely by DFT, which in a few left the potential's cell as it was.", "The states at the Fermi level are averaged over about 0.1 eV.", "A label such as Zn1 counts that element's sites, in the structure's order.", "Our list of phases has no other structure of this formula, so none was compared."], "values": {"formation_energy_eV_per_atom": -0.374, "energy_above_hull_meV_per_atom": 52, "cohesive_energy_eV_per_atom": 2.76, "band_gap_eV": 0.0, "states_at_fermi_level_per_eV_per_atom": 0.22, "unenhanced_sommerfeld_coefficient_mJ_per_K2_per_mol_of_atoms": 0.51, "density_g_per_cm3": 5.47, "volume_Å3_per_atom": 19.04, "magnetic_order": "none", "dimensions_of_bonding": 3, "is_polar": false, "nearest_neighbours_Å": {"Zn–Ga": 2.44, "Ga–Ge": 2.6, "Ca–Zn": 3.17}, "neighbours": {"Ca": "6 Zn (4 at 3.17 and 2 at 3.51 Å), 8 Ga (4 at 3.20 and 4 at 3.39 Å) and 2 Ge at 3.51 Å", "Zn1": "4 Ga at 2.60 Å, 4 Ge at 2.94 Å and 4 Ca at 3.51 Å [distorted cuboctahedron]", "Zn2": "5 Ga (1 at 2.44 and 4 at 2.56 Å) and 4 Ca at 3.17 Å", "Ga1 and Ga2": "4 Zn at 2.56 Å, 4 Ga at 2.94 Å and 4 Ca at 3.39 Å [distorted cuboctahedron]", "Ga3": "3 Zn (1 at 2.44 and 2 at 2.60 Å), 2 Ge at 2.60 Å and 4 Ca at 3.20 Å", "Ge": "4 Ga at 2.60 Å, 4 Zn at 2.94 Å and 4 Ca at 3.51 Å [distorted cuboctahedron]"}, "lowest_mixture_of_other_formulas": [{"formula": "CaZnGa3", "space_group": "I-4m2", "share_of_atoms": 0.657, "formation_energy_eV_per_atom": -0.438, "structure_is_from": "Alexandria"}, {"formula": "Ca2Zn6Ge3", "space_group": "P-62m", "share_of_atoms": 0.283, "formation_energy_eV_per_atom": -0.373, "structure_is_from": "OQMD"}, {"formula": "CaZnGe", "space_group": "P6_3/mmc", "share_of_atoms": 0.043, "formation_energy_eV_per_atom": -0.624, "structure_is_from": "the Materials Project"}, {"formula": "CaGa2Ge3", "space_group": "Cmc2_1", "share_of_atoms": 0.017, "formation_energy_eV_per_atom": -0.354, "structure_is_by_analogy": true}], "energy_above_that_mixture_meV_per_atom": 52}, "structure": {"cell": {"a": 4.161, "c": 10.999}, "sites": [["Ca", "2g", 0, 0.5, 0.257], ["Zn", "1a", 0, 0, 0], ["Zn", "2g", 0, 0.5, 0.6358], ["Ga", "1c", 0.5, 0.5, 0.5], ["Ga", "1d", 0, 0, 0.5], ["Ga", "2g", 0, 0.5, 0.8579], ["Ge", "1b", 0.5, 0.5, 0]], "relaxed_in": "r²SCAN", "before_relaxation": {"source": "a calculated one from the Alexandria database", "space_group": "P-4m2", "cell": {"a": 4.225, "c": 11.092}, "sites": [["Ca", "2g", 0, 0.5, 0.2512], ["Zn", "1a", 0, 0, 0], ["Zn", "2g", 0, 0.5, 0.6378], ["Ga", "1c", 0.5, 0.5, 0.5], ["Ga", "1d", 0, 0, 0.5], ["Ga", "2g", 0, 0.5, 0.8592], ["Ge", "1b", 0.5, 0.5, 0]]}}, "notes_on_the_results": {"notes": ["The formation energy is relative to fcc Ca, hcp Zn, α-Ga and diamond Ge.", "No lower state came from starting with parallel spins."]}, "run_times": {"relaxation_and_ground_state": ["The learned potential PET-MAD, first guess at the structure, which DFT may not use (10 atoms): 18 s on 4 vCPUs (AMD EPYC).", "r²SCAN single point, 5 runs (10 atoms): from 7 s (196 k-points, light settings) to 22 s (196 k-points, spin-polarised, light settings) on 4 vCPUs (AMD EPYC), summing to 77 s.", "r²SCAN relaxation (10 atoms, 196 k-points, 8 steps): 30 s on 4 vCPUs (AMD EPYC).", "r²SCAN single point with band energies (10 atoms, 256 k-points, bands at 115 k-points): 12 s on 16 vCPUs (AMD EPYC).", "Together these used 12 vCPU-minutes."]}}